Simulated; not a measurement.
{"formula": "CdC6O4Cl2·3H2O", "space_group": "C2/c", "property": "orbital make-up of the electronic states", "method": {"name": "r²SCAN+rVV10, with Löwdin's projections of the states", "program": "our DFT code", "known_error": "In our tests on 61 crystals, our DFT code and VASP agreed within 0.05 eV on a centre and 1 point on a share nine times in ten, but another choice of orbitals often changes a share by 10 to 60% of itself, and typically moves a centre by 0.1 eV, or by 0.3 for an early metal's d and 0.7 for a metal's p."}, "notes": ["Our DFT code projects the states on free atoms' orbitals, made orthogonal by Löwdin's method, and our own script averages over energy, so counts and shares are approximate.", "A shell's centre is the mean energy of the middle 80% of its filled states, over all its element's atoms, and its marks are the means around their 10% and 90% points. Its count includes its share of the bonds, so a formally empty shell has one too.", "What a shell has below the lowest energy that is counted, as in the 2s bands of N, O and F, is left out, so its count can be short.", "In our tests against measurement (in arXiv:1505.05245 and arXiv:2007.11150), r²SCAN put the d states of Zn and Cd 1.6 to 3.2 eV too high.", "Energies are from the valence-band top, and states are counted down to −12 eV, or −17 for Cd 4d. A shell may have gaps between its marks, so its centre is a mean and needn't be a level. Weight in a distant band can pull a mark far out, and the centre too.", "The shares of the highest filled and the lowest empty state are means over any states that are degenerate with them. Those within 0.3 eV can differ, since a flatter band nearby can outweigh that state.", "The rest of the states lies in shells that aren't named, such as most elements' outer s, or in no orbital, as between the atoms. Most metals' empty p shells aren't projected on, so their neighbours' counts and shares take in part of that weight.", "The remaining notes are on the crystal's structure and ground state.", "The gap of an oxide of Zn, Cd, In or tetravalent Sn in r²SCAN+rVV10 is often half the real one."], "structure": {"cell": {"a": 4.727, "b": 14.462, "c": 14.026, "beta": 91.37}, "sites": [["Cd", "4e", 0, 0.1089, 0.25], ["H", "8f", 0.1015, 0.4981, 0.8552], ["H", "8f", 0.1243, 0.2004, 0.7896], ["H", "8f", 0.184, 0.0706, 0.6929], ["C", "8f", 0.0369, 0.3197, 0.4813], ["C", "8f", 0.0624, 0.2462, 0.4178], ["C", "8f", 0.2006, 0.325, 0.5655], ["O", "4e", 0, 0.8385, 0.25], ["O", "8f", 0.0995, 0.2331, 0.1533], ["O", "8f", 0.1644, 0.3837, 0.6298], ["O", "8f", 0.2155, -0.0065, 0.173], ["Cl", "8f", 0.2239, 0.4014, 0.0405]], "relaxed_in": "r²SCAN+rVV10", "starting_structure": "a calculated one from the Materials Cloud three-dimensional crystals database, as copied in the data set Massive Atomic Diversity"}, "values": {"filled_shells": {"Cd 4d": {"electrons_per_atom": 10.0, "centre_eV": -7.04, "lower_mark_eV": -8.1, "upper_mark_eV": -4.9}, "H 1s": {"electrons_per_atom": 0.4, "centre_eV": -8.38, "lower_mark_eV": -9.2, "upper_mark_eV": -5.1}, "C 2p": {"electrons_per_atom": 2.2, "centre_eV": -5.97, "lower_mark_eV": -9.9, "upper_mark_eV": -1.0}, "O 2p": {"electrons_per_atom": 4.8, "centre_eV": -4.71, "lower_mark_eV": -8.7, "upper_mark_eV": -1.8}, "Cl 3p": {"electrons_per_atom": 5.0, "centre_eV": -3.61, "lower_mark_eV": -6.7, "upper_mark_eV": -1.5}}, "shares_within_0.3_eV_of_the_valence_band_top_percent": {"C 2p": 52, "O 2p": 24, "Cl 3p": 22, "the rest": 2}, "shares_within_0.3_eV_of_the_conduction_band_bottom_percent": {"C 2p": 52, "O 2p": 44, "Cl 3p": 1, "the rest": 3}, "shares_of_the_highest_filled_state_percent": {"C 2p": 54, "O 2p": 24, "Cl 3p": 20, "the rest": 1}, "shares_of_the_lowest_empty_state_percent": {"C 2p": 53, "O 2p": 43, "the rest": 3}}, "ground_state": {"method": "r²SCAN+rVV10", "program": "our DFT code", "energy_above_hull_meV_per_atom": 218, "magnetic_order": "none"}, "run_times": {"this_property": ["Our DFT code, r²SCAN+rVV10 single point with density of states (44 atoms, 108 k-points, 676-point k-mesh for the density of states): 97 s on 16 vCPUs (AMD EPYC)."]}}